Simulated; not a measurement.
{"series": "A free film of a compound in the phase monoclinic (P2₁/c) with (-111) faces, 5 layers of cations thick, at its crystal's own lattice, with 4 × (O replaced by 2 F) on each face of the cell", "what_changes": "the compound", "about": "These values are gathered from the members' own records, and the series may have further members that aren't given here. A pair of members is compared in the methods that have both. The methods disagree on it if two put it in opposite orders, each by more than any stated margin, and it's otherwise too close to tell if one is within that margin. Signs are counted likewise. A percentage is null where the mean size is within the margin. Agreement between methods doesn't show that they're right.", "quantities": [{"quantity": "the mean surface energy of its two faces, against free HF and H2O at 0 K, in J/m²", "methods_and_checks": ["Single points, in VASP unless another code is named, on r²SCAN+rVV10 structures that the learned potential PET-MAD searched, at 0 K with static nuclei. One-shot HSE06 is HSE06's energy and levels on r²SCAN+rVV10's orbitals, without self-consistency. It hasn't been checked against measurements. A search with twice the effort, from another seed, found a lower form, by over 0.02 J/m², in 3 of 34 films with an ending or moved ions that keep their phase. The largest gain was 0.09 J/m², or 8% of their mean surface energy. The records give the forms so found, but a film with no such start may have missed as much."], "members": [{"member": "HfO2", "note": "It lies on another cut of the crystal than the one that breaks the fewest bonds, on which it ended higher or left its phase. Its cut leaves part of a rumpled layer on each face, so each of its layers here joins parts of two. Like films may lie on either cut, and a difference between them can be mainly due to that. The bare film that its change counts from lies on another cut of the crystal, so that change includes rearranging the film from one cut to the other. Its cut leaves two unlike faces.", "r²SCAN+rVV10": -1.055, "r²SCAN": -1.214, "PBEsol": -0.984, "LDA": -1.113, "one-shot HSE06": -1.041}, {"member": "ZrO2", "r²SCAN+rVV10": -1.172, "r²SCAN": -1.277, "PBEsol": -1.023, "LDA": -1.262, "one-shot HSE06": -1.037}, {"member": "Hf0.5Zr0.5O2", "r²SCAN+rVV10": -1.113, "r²SCAN": -1.223, "PBEsol": -0.968, "LDA": -1.212, "one-shot HSE06": -0.977}], "agreement": {"margin": 0.02, "all methods": {"on_each_member's_sign": {"agree": 3, "disagree": 0}, "on_each_pair's_order": {"agree": 1, "disagree": 1, "too_close_to_tell": 1}}, "r²SCAN against r²SCAN+rVV10": {"on_each_member's_sign": {"agree": 3, "disagree": 0}, "on_each_pair's_order": {"agree": 2, "disagree": 0, "too_close_to_tell": 1}, "mean_difference": -0.125, "mean_absolute_difference_as_percent_of_the_mean_size": 11.2, "mean_absolute_difference_in_changes_between_members_as_percent_of_their_mean_size": 46.2}, "PBEsol against r²SCAN+rVV10": {"on_each_member's_sign": {"agree": 3, "disagree": 0}, "on_each_pair's_order": {"agree": 2, "disagree": 0, "too_close_to_tell": 1}, "mean_difference": 0.122, "mean_absolute_difference_as_percent_of_the_mean_size": 10.9, "mean_absolute_difference_in_changes_between_members_as_percent_of_their_mean_size": 66.7}, "LDA against r²SCAN+rVV10": {"on_each_member's_sign": {"agree": 3, "disagree": 0}, "on_each_pair's_order": {"agree": 3, "disagree": 0}, "mean_difference": -0.0823, "mean_absolute_difference_as_percent_of_the_mean_size": 7.4, "mean_absolute_difference_in_changes_between_members_as_percent_of_their_mean_size": 35.0}, "one-shot HSE06 against r²SCAN+rVV10": {"on_each_member's_sign": {"agree": 3, "disagree": 0}, "on_each_pair's_order": {"agree": 1, "disagree": 1, "too_close_to_tell": 1}, "mean_difference": 0.095, "mean_absolute_difference_as_percent_of_the_mean_size": 8.5, "mean_absolute_difference_in_changes_between_members_as_percent_of_their_mean_size": 104.3}}}, {"quantity": "the film's energy over the compound's usual crystal, against free HF and H2O at 0 K, in meV per cation", "methods_and_checks": ["Single points, in VASP unless another code is named, on r²SCAN+rVV10 structures that the learned potential PET-MAD searched, at 0 K with static nuclei. One-shot HSE06 is HSE06's energy and levels on r²SCAN+rVV10's orbitals, without self-consistency. It hasn't been checked against measurements. A search with twice the effort, from another seed, found a lower form, by over 0.02 J/m², in 3 of 34 films with an ending or moved ions that keep their phase. The largest gain was 0.09 J/m², or 8% of their mean surface energy. The records give the forms so found, but a film with no such start may have missed as much."], "members": [{"member": "HfO2", "note": "It lies on another cut of the crystal than the one that breaks the fewest bonds, on which it ended higher or left its phase. Its cut leaves part of a rumpled layer on each face, so each of its layers here joins parts of two. Like films may lie on either cut, and a difference between them can be mainly due to that. The bare film that its change counts from lies on another cut of the crystal, so that change includes rearranging the film from one cut to the other. Its cut leaves two unlike faces.", "r²SCAN+rVV10": -286.8, "r²SCAN": -330.1, "PBEsol": -267.7, "LDA": -302.6, "one-shot HSE06": -283.1}, {"member": "ZrO2", "r²SCAN+rVV10": -324.7, "r²SCAN": -353.7, "PBEsol": -283.3, "LDA": -349.4, "one-shot HSE06": -287.3}, {"member": "Hf0.5Zr0.5O2", "r²SCAN+rVV10": -305.6, "r²SCAN": -335.7, "PBEsol": -265.6, "LDA": -332.6, "one-shot HSE06": -268.1}], "agreement": {"margin": 3.0, "all methods": {"on_each_member's_sign": {"agree": 3, "disagree": 0}, "on_each_pair's_order": {"agree": 2, "disagree": 1}}, "r²SCAN against r²SCAN+rVV10": {"on_each_member's_sign": {"agree": 3, "disagree": 0}, "on_each_pair's_order": {"agree": 3, "disagree": 0}, "mean_difference": -34.1, "mean_absolute_difference_as_percent_of_the_mean_size": 11.2, "mean_absolute_difference_in_changes_between_members_as_percent_of_their_mean_size": 37.7}, "PBEsol against r²SCAN+rVV10": {"on_each_member's_sign": {"agree": 3, "disagree": 0}, "on_each_pair's_order": {"agree": 2, "disagree": 0, "too_close_to_tell": 1}, "mean_difference": 33.5, "mean_absolute_difference_as_percent_of_the_mean_size": 11.0, "mean_absolute_difference_in_changes_between_members_as_percent_of_their_mean_size": 58.8}, "LDA against r²SCAN+rVV10": {"on_each_member's_sign": {"agree": 3, "disagree": 0}, "on_each_pair's_order": {"agree": 3, "disagree": 0}, "mean_difference": -22.5, "mean_absolute_difference_as_percent_of_the_mean_size": 7.4, "mean_absolute_difference_in_changes_between_members_as_percent_of_their_mean_size": 29.6}, "one-shot HSE06 against r²SCAN+rVV10": {"on_each_member's_sign": {"agree": 3, "disagree": 0}, "on_each_pair's_order": {"agree": 2, "disagree": 1}, "mean_difference": 26.2, "mean_absolute_difference_as_percent_of_the_mean_size": 8.6, "mean_absolute_difference_in_changes_between_members_as_percent_of_their_mean_size": 89.2}}}, {"quantity": "the film's gap, in eV", "methods_and_checks": ["Single points, in VASP unless another code is named, on r²SCAN+rVV10 structures that the learned potential PET-MAD searched, at 0 K with static nuclei. One-shot HSE06 is HSE06's energy and levels on r²SCAN+rVV10's orbitals, without self-consistency. The crystals' ionisation energies in HSE06, one-shot or self-consistent, against 9 from photoemission on oxides and GaN: 7% off on average (our mark is 10%), and 3 are too large in size; the changes between them are 71% off (mark 50%), and 24 of 27 go the right way. This missed our marks. A search with twice the effort, from another seed, found a lower form, by over 0.02 J/m², in 3 of 34 films with an ending or moved ions that keep their phase. The largest gain was 0.09 J/m², or 8% of their mean surface energy. The records give the forms so found, but a film with no such start may have missed as much. One-shot gaps are wider than self-consistent ones by 10% in TiO2, 32% in CeO2, and within 5% of them in our other compounds that had both."], "members": [{"member": "HfO2", "note": "It lies on another cut of the crystal than the one that breaks the fewest bonds, on which it ended higher or left its phase. Its cut leaves part of a rumpled layer on each face, so each of its layers here joins parts of two. Like films may lie on either cut, and a difference between them can be mainly due to that. The bare film that its change counts from lies on another cut of the crystal, so that change includes rearranging the film from one cut to the other. Its cut leaves two unlike faces.", "r²SCAN+rVV10": 4.74, "one-shot HSE06": 5.95}, {"member": "ZrO2", "r²SCAN+rVV10": 4.28, "one-shot HSE06": 5.46}, {"member": "Hf0.5Zr0.5O2", "r²SCAN+rVV10": 4.41, "one-shot HSE06": 5.61}], "agreement": {"margin": 0.05, "one-shot HSE06 against r²SCAN+rVV10": {"on_each_member's_sign": {"agree": 3, "disagree": 0}, "on_each_pair's_order": {"agree": 3, "disagree": 0}, "mean_difference": 1.2, "mean_absolute_difference_as_percent_of_the_mean_size": 26.7, "mean_absolute_difference_in_changes_between_members_as_percent_of_their_mean_size": 6.5}}}, {"quantity": "the crystal's ionisation energy through the film's faces, as their mean, in eV", "methods_and_checks": ["Single points, in VASP unless another code is named, on r²SCAN+rVV10 structures that the learned potential PET-MAD searched, at 0 K with static nuclei. One-shot HSE06 is HSE06's energy and levels on r²SCAN+rVV10's orbitals, without self-consistency. The crystals' ionisation energies in HSE06, one-shot or self-consistent, against 9 from photoemission on oxides and GaN: 7% off on average (our mark is 10%), and 3 are too large in size; the changes between them are 71% off (mark 50%), and 24 of 27 go the right way. This missed our marks. A search with twice the effort, from another seed, found a lower form, by over 0.02 J/m², in 3 of 34 films with an ending or moved ions that keep their phase. The largest gain was 0.09 J/m², or 8% of their mean surface energy. The records give the forms so found, but a film with no such start may have missed as much. One-shot gaps are wider than self-consistent ones by 10% in TiO2, 32% in CeO2, and within 5% of them in our other compounds that had both."], "members": [{"member": "HfO2", "note": "It lies on another cut of the crystal than the one that breaks the fewest bonds, on which it ended higher or left its phase. Its cut leaves part of a rumpled layer on each face, so each of its layers here joins parts of two. Like films may lie on either cut, and a difference between them can be mainly due to that. The bare film that its change counts from lies on another cut of the crystal, so that change includes rearranging the film from one cut to the other. Its cut leaves two unlike faces.", "r²SCAN+rVV10": 10.02, "one-shot HSE06": 10.75}, {"member": "ZrO2", "r²SCAN+rVV10": 9.52, "one-shot HSE06": 10.25}, {"member": "Hf0.5Zr0.5O2", "r²SCAN+rVV10": 9.59, "one-shot HSE06": 10.32}], "agreement": {"margin": 0.05, "one-shot HSE06 against r²SCAN+rVV10": {"on_each_member's_sign": {"agree": 3, "disagree": 0}, "on_each_pair's_order": {"agree": 3, "disagree": 0}, "mean_difference": 0.73, "mean_absolute_difference_as_percent_of_the_mean_size": 7.5, "mean_absolute_difference_in_changes_between_members_as_percent_of_their_mean_size": 0.0}}}, {"quantity": "the energy of the change from the bare film, against free HF and H2O at 0 K, in eV for each (O replaced by 2 F)", "methods_and_checks": ["Single points, in VASP unless another code is named, on r²SCAN+rVV10 structures that the learned potential PET-MAD searched, at 0 K with static nuclei. One-shot HSE06 is HSE06's energy and levels on r²SCAN+rVV10's orbitals, without self-consistency. It hasn't been checked against measurements. A search with twice the effort, from another seed, found a lower form, by over 0.02 J/m², in 3 of 34 films with an ending or moved ions that keep their phase. The largest gain was 0.09 J/m², or 8% of their mean surface energy. The records give the forms so found, but a film with no such start may have missed as much."], "members": [{"member": "HfO2", "note": "It lies on another cut of the crystal than the one that breaks the fewest bonds, on which it ended higher or left its phase. Its cut leaves part of a rumpled layer on each face, so each of its layers here joins parts of two. Like films may lie on either cut, and a difference between them can be mainly due to that. The bare film that its change counts from lies on another cut of the crystal, so that change includes rearranging the film from one cut to the other. Its cut leaves two unlike faces.", "r²SCAN+rVV10": -1.74, "r²SCAN": -1.684, "PBEsol": -1.47, "LDA": -1.706, "one-shot HSE06": -1.476}, {"member": "ZrO2", "r²SCAN+rVV10": -1.755, "r²SCAN": -1.674, "PBEsol": -1.458, "LDA": -1.769, "one-shot HSE06": -1.441}, {"member": "Hf0.5Zr0.5O2", "r²SCAN+rVV10": -1.744, "r²SCAN": -1.66, "PBEsol": -1.437, "LDA": -1.752, "one-shot HSE06": -1.413}], "agreement": {"margin": 0.03, "all methods": {"on_each_member's_sign": {"agree": 3, "disagree": 0}, "on_each_pair's_order": {"agree": 0, "disagree": 2, "too_close_to_tell": 1}}, "r²SCAN against r²SCAN+rVV10": {"on_each_member's_sign": {"agree": 3, "disagree": 0}, "on_each_pair's_order": {"agree": 0, "disagree": 0, "too_close_to_tell": 3}, "mean_difference": 0.0737, "mean_absolute_difference_as_percent_of_the_mean_size": 4.2, "mean_absolute_difference_in_changes_between_members_as_percent_of_their_mean_size": null}, "PBEsol against r²SCAN+rVV10": {"on_each_member's_sign": {"agree": 3, "disagree": 0}, "on_each_pair's_order": {"agree": 0, "disagree": 0, "too_close_to_tell": 3}, "mean_difference": 0.291, "mean_absolute_difference_as_percent_of_the_mean_size": 16.7, "mean_absolute_difference_in_changes_between_members_as_percent_of_their_mean_size": null}, "LDA against r²SCAN+rVV10": {"on_each_member's_sign": {"agree": 3, "disagree": 0}, "on_each_pair's_order": {"agree": 0, "disagree": 0, "too_close_to_tell": 3}, "mean_difference": 0.004, "mean_absolute_difference_as_percent_of_the_mean_size": 1.1, "mean_absolute_difference_in_changes_between_members_as_percent_of_their_mean_size": null}, "one-shot HSE06 against r²SCAN+rVV10": {"on_each_member's_sign": {"agree": 3, "disagree": 0}, "on_each_pair's_order": {"agree": 0, "disagree": 0, "too_close_to_tell": 3}, "mean_difference": 0.303, "mean_absolute_difference_as_percent_of_the_mean_size": 17.4, "mean_absolute_difference_in_changes_between_members_as_percent_of_their_mean_size": null}}}, {"quantity": "the mean surface stress, in N/m", "methods_and_checks": ["Single points, in VASP unless another code is named, on r²SCAN+rVV10 structures that the learned potential PET-MAD searched, at 0 K with static nuclei. One-shot HSE06 is HSE06's energy and levels on r²SCAN+rVV10's orbitals, without self-consistency. It hasn't been checked against measurements. A search with twice the effort, from another seed, found a lower form, by over 0.02 J/m², in 3 of 34 films with an ending or moved ions that keep their phase. The largest gain was 0.09 J/m², or 8% of their mean surface energy. The records give the forms so found, but a film with no such start may have missed as much."], "members": [{"member": "HfO2", "note": "It lies on another cut of the crystal than the one that breaks the fewest bonds, on which it ended higher or left its phase. Its cut leaves part of a rumpled layer on each face, so each of its layers here joins parts of two. Like films may lie on either cut, and a difference between them can be mainly due to that. The bare film that its change counts from lies on another cut of the crystal, so that change includes rearranging the film from one cut to the other. Its cut leaves two unlike faces.", "r²SCAN+rVV10": 0.05}, {"member": "ZrO2", "r²SCAN+rVV10": -0.86}, {"member": "Hf0.5Zr0.5O2", "r²SCAN+rVV10": -0.86}]}]}